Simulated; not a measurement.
{"formula": "Cd3(BO3)2", "space_group": "Pnnm", "property": "Bader charges", "method": {"name": "r²SCAN, with Bader's analysis of the density", "program": "our DFT code", "known_error": "In our tests on over 100 crystals, our DFT code's and VASP's mean charges of an element differed by 0.01 e in the median, and by about 0.3 e at most, in perchlorates, where our DFT code's match a calculation with all the electrons."}, "notes": ["Sites are numbered by element in the order of the structure's list, and are given only where an element's atoms differ by 0.05 e or more.", "A Bader charge is not an oxidation state: in a salt it's usually smaller, and in an alloy it also counts how the atoms share the space.", "Our own script averages the atoms' charges, and gives any maximum of the density on a bond between two like atoms of a non-metal or metalloid to those atoms.", "The remaining notes are on the crystal's structure and ground state.", "The gap of an oxide of Zn, Cd, In or tetravalent Sn in r²SCAN is often half the real one."], "structure": {"cell": {"a": 4.789, "b": 5.994, "c": 9.033}, "sites": [["Cd", "2a", 0, 0, 0], ["Cd", "4f", 0, 0.5, 0.1886], ["B", "4g", 0.4655, 0.2594, 0], ["O", "4g", 0.2576, 0.6803, 0], ["O", "8h", 0.1793, 0.7179, 0.3692]], "relaxed_in": "r²SCAN", "starting_structure": "a measured one from the Crystallography Open Database"}, "values": {"mean_charges_e": {"Cd": 1.37, "B": 2.4, "O": -1.49}, "charges_of_unlike_sites_e": {"Cd1": 1.33, "Cd2": 1.39}, "mean_basin_volumes_Å3": {"Cd": 14.8, "B": 1.5, "O": 13.7}}, "ground_state": {"method": "r²SCAN", "program": "our DFT code", "energy_above_hull_meV_per_atom": 0, "magnetic_order": "none"}, "run_times": {"this_property": ["Our DFT code, r²SCAN single point with Bader charges (22 atoms, 144 k-points): 42 s on 4 vCPUs (AMD EPYC)."]}}